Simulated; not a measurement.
{"formula": "InSbS3", "space_group": "Pnma", "property": "Seebeck coefficient against doping and temperature", "of": {"carriers": "holes"}, "method": {"name": "Boltzmann equation at a constant relaxation time, on HSE06's bands with spin–orbit coupling, as our own script fitted them to its levels and r²SCAN's", "program": "The DFT code and BoltzTraP2 26.3.1"}, "notes": ["BoltzTraP2 interpolated the bands from 347 k-points that symmetry leaves distinct, and misses further points near the edges by about 2 meV.", "Each mass is that of one parabolic band with as many holes and the same conductivity or Seebeck coefficient.", "The values without an axis are for grains of all orientations side by side.", "While one sign of carrier conducts, the coefficient depends on how the relaxation time changes with energy, and not on its length. The second set of values has scattering in proportion to the density of states, which in doped crystals missed measurements by more, nearly always falling short, and sometimes had the wrong sign.", "Doping only moves the Fermi level in the static crystal's bands, which is crude at 10²¹ per cm³. Phonon drag and polarons are left out, and whether the crystal can be so doped or so heated isn't calculated.", "The remaining notes are on the crystal's structure and ground state.", "The gap in r²SCAN+rVV10 is typically 20 to 30% too narrow, by our tests."], "caution": "Some of these results are doubtful; see the notes after them.", "structure": {"cell": {"a": 9.325, "b": 3.824, "c": 13.277}, "sites": [["In", "4c", 0.1526, 0.25, 0.0438], ["Sb", "4c", 0.0268, 0.25, 0.6505], ["S", "4c", 0.001, 0.25, 0.8833], ["S", "4c", 0.1587, 0.25, 0.484], ["S", "4c", 0.3094, 0.25, 0.2082]], "relaxed_in": "r²SCAN+rVV10", "starting_structure": "a calculated one from the Materials Project"}, "values": {"net_doping_per_cm3": [1e+18, 1e+19, 1e+20, 1e+21], "seebeck_coefficient_microvolt_per_K": {"300 K": [686, 488, 294, 117], "600 K": [757, 559, 361, 165], "900 K": [793, 595, 397, 200]}, "seebeck_coefficient_with_scattering_by_density_of_states_microvolt_per_K": {"300 K": [615, 417, 230, 106], "600 K": [730, 532, 336, 155], "900 K": [772, 574, 376, 182]}, "seebeck_coefficient_by_axis_microvolt_per_K": {"a": {"300 K": [659, 461, 269, 112], "600 K": [771, 573, 376, 196], "900 K": [827, 629, 432, 240]}, "b": {"300 K": [672, 474, 280, 109], "600 K": [749, 551, 353, 160], "900 K": [790, 592, 394, 199]}, "c": {"300 K": [717, 519, 322, 127], "600 K": [763, 565, 366, 164], "900 K": [788, 589, 390, 189]}}, "conductivity_over_relaxation_time_1e18_per_ohm_m_s": {"300 K": [0.02, 0.19, 1.9, 16], "600 K": [0.015, 0.15, 1.5, 14], "900 K": [0.013, 0.13, 1.3, 12]}, "conductivity_over_relaxation_time_by_axis_1e18_per_ohm_m_s": {"a": {"300 K": [0.0062, 0.061, 0.58, 4.1], "600 K": [0.0045, 0.045, 0.44, 4.1], "900 K": [0.0043, 0.043, 0.43, 4.2]}, "b": {"300 K": [0.032, 0.32, 3.1, 24], "600 K": [0.023, 0.23, 2.2, 20], "900 K": [0.019, 0.19, 1.9, 17]}, "c": {"300 K": [0.02, 0.2, 2.1, 21], "600 K": [0.018, 0.18, 1.8, 17], "900 K": [0.016, 0.16, 1.6, 15]}}, "fermi_level_below_the_valence_band_top_eV": {"300 K": [-0.14, -0.08, -0.02, 0.06], "600 K": [-0.34, -0.22, -0.1, 0.04], "900 K": [-0.56, -0.38, -0.2, 0.0]}, "conductivity_mass_in_electron_masses": {"300 K": [1.4, 1.4, 1.5, 1.8], "600 K": [1.8, 1.9, 1.9, 2.0], "900 K": [2.2, 2.2, 2.2, 2.3]}, "seebeck_mass_in_electron_masses": {"300 K": [4.5, 4.5, 4.5, 4.4], "600 K": [3.8, 3.8, 3.8, 3.5], "900 K": [3.4, 3.4, 3.4, 3.2]}, "highest_power_factor_over_relaxation_time_1e10_W_per_m_K2_s": {"300 K": 25, "600 K": 38, "900 K": 48}, "doping_at_that_power_factor_per_cm3": {"300 K": 5e+20, "600 K": 8e+20, "900 K": 1e+21}, "seebeck_coefficient_at_that_power_factor_microvolt_per_K": {"300 K": 162, "600 K": 181, "900 K": 200}, "gap_of_these_bands_eV": 2.1}, "ground_state": {"method": "r²SCAN+rVV10", "program": "dft", "energy_above_hull_meV_per_atom": 0, "magnetic_order": "none"}, "notes_on_the_results": {"notes": ["The bands are r²SCAN's, corrected by a fit to HSE06's own levels at 36 k-points. Near the edges the fit misses a point that is left out of it by about 6 meV, on average.", "The bands have a gap of 2.10 eV, against a gap of 1.66 eV in r²SCAN with spin–orbit coupling.", "Within 0.3 eV of their top, the valence bands have maxima at a point near k = (0.25, 0.11, 0) (4 valleys), at a point near k = (0.5, 0.09, 0.31) (2 valleys, 0.05 eV lower), at a point near k = (0.5, 0.07, 0.5) (2 valleys, shared by 2 bands, 0.09 eV lower), at a point near k = (0, 0.17, 0) (2 valleys, 0.20 eV lower) and further off at other points. Here k is in the reciprocal axes of the conventional cell. Near the valence band's top the fit misses one of HSE06's own levels by 31 meV, so a valley there may be only the fit's, and the holes' masses and coefficients may be well off. Valleys with a barrier of under 15 meV between them count as one.", "The highest power factor is sought among the dopings of 10¹⁷ to 10²¹ per cm³ that give the coefficient the carriers' own sign, and leave the Fermi level within 0.5 eV of the gap. At 900 K it is still rising at one of those limits.", "The remaining notes are on the crystal's structure and ground state.", "Learned potentials relaxed some other structures of this formula and put them higher, and DFT didn't calculate them, so one may still be lower."], "on_the_method": {"known_error": "In our only tests with gaps over 1 eV in r²SCAN, on three oxides and TiCoSb, whose gaps reach 2.2 eV, it fell short of all 14 measured coefficients, typically by a third."}}, "run_times": {"this_property": ["r²SCAN single point, 2 runs (20 atoms): 11 s (20 k-points) and 27 s (84 k-points) on 4 vCPUs (AMD EPYC).", "r²SCAN single point with band energies, 2 runs (20 atoms, 20 k-points): 8 s (bands at 24 k-points) and 14 s (bands at 67 k-points) on 16 vCPUs (AMD EPYC).", "r²SCAN+SOC single point with band energies, 8 runs (20 atoms, 20 k-points): from 14 s (bands at 6 k-points) to 65 s (bands at 70 k-points) on 16 vCPUs (AMD EPYC), summing to 6.1 min.", "Gaussian-process model of a hybrid's correction to the bands, 3 runs: 2 to 3 s each on 4 vCPUs (AMD EPYC), summing to 8 s.", "HSE06+SOC single point with band energies, 4 runs (20 atoms, 10 k-points, light settings): from 1.9 min (bands at 6 k-points) to 2.7 min (bands at 9 k-points) on 32 vCPUs (AMD EPYC), summing to 9.1 min.", "BoltzTraP2, band interpolation and Boltzmann transport (20 atoms, 21 bands, 347 irreducible k-points): 4 s on 4 vCPUs (AMD EPYC).", "BoltzTraP2, band interpolation and search for valleys (20 atoms, 21 bands, 347 irreducible k-points): 3 s on 4 vCPUs (AMD EPYC).", "Together these used 6.6 vCPU-hours."]}}